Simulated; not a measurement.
{"formula": "K2NiCl4", "space_group": "I4/mmm", "property": "refractive index and optical absorption", "method": {"name": "r²SCAN+U+rVV10 by independent particles, moved to HSE06's gap, without excitons, local fields, phonons or spin–orbit coupling", "program": "dft", "known_error": "We have no test on magnets, and in our tests on 54 other crystals with direct gaps over 1.2 eV, it missed the refractive index measured below the gap by 3% on average."}, "notes": ["In a magnet one shift for all transitions is crude, and those within an ion's own shell, which colour many such crystals, are missing.", "The onsets share the error of HSE06's gap. In our tests on 44 magnetic insulators of 3d metals, HSE06 missed the measured gap, mostly an edge of absorption, by 0.7 eV on average, and was usually too wide.", "The remaining notes are on the crystal's structure and ground state.", "In our tests on five chlorides and bromides, the gap in r²SCAN with a U was up to 1.5 eV too narrow.", "r²SCAN+U+rVV10 can choose the wrong magnetic order, or give one to a crystal that really has none."], "caution": "Some of these results are doubtful; see the notes after them.", "structure": {"cell": {"a": 4.786, "c": 15.283}, "sites": [["K", "4e", 0, 0, 0.3591], ["Ni", "2a", 0, 0, 0], ["Cl", "4c", 0, 0.5, 0], ["Cl", "4e", 0, 0, 0.1577]], "relaxed_in": "r²SCAN+U+rVV10 (U = 2.4 eV on Ni)", "starting_structure": "a calculated one from the Alexandria database"}, "values": {"refractive_index_at_long_wavelengths": 1.72, "electronic_permittivity": 2.96, "refractive_index_at_589_nm": 1.75, "refractive_index_at_589_nm_by_polarisation": {"across c": 1.77, "along c": 1.73}, "birefringence_at_long_wavelengths": 0.024, "birefringence_at_589_nm": 0.033, "abbe_number": 28, "onset_of_direct_absorption_at_1_per_μm_eV": 4.28, "onset_above_band_gap_eV": 0.23, "onset_of_direct_absorption_at_10_per_μm_eV": 4.41, "direct_absorption_at_589_nm_per_μm": 0, "efficiency_of_an_ideal_solar_cell_0.5_μm_thick_by_direct_absorption_percent": 0.0}, "ground_state": {"method": "r²SCAN+U+rVV10", "program": "dft", "energy_above_hull_meV_per_atom": 10, "magnetic_order": "antiferromagnetic"}, "notes_on_the_results": {"notes": ["Every transition is moved up by 1.02 eV, which makes the least direct gap 4.23 eV, as in HSE06. The band gap in HSE06 is 4.05 eV, and without phonons nothing is absorbed between the two.", "The transition across r²SCAN+U+rVV10's least direct gap is forbidden or nearly so: its Kane energy 2|p|²/m is under 0.01 eV. The first transition at that point whose mean Kane energy is 1 eV or more lies 2.82 eV higher.", "Some polarisation reaches 1 per μm at 4.27 eV, and at 4.56 eV all of them do, a spread of 0.29 eV. By axis, it is first reached at 4.27 eV across c and 4.56 eV along c.", "Up to 11 eV, the mean ε₂, smoothed by 0.1 eV, has peaks of 2.4 at 4.6 eV, 0.94 at 5.3 eV, 0.86 at 5.9 eV and 0.83 at 6.3 eV.", "The order of its spins splits polarisations that the given structure makes alike, so the spread of the onsets is unsure, and the birefringence may owe something to that order."]}, "run_times": {"this_property": ["HSE06 single point with band energies (14 atoms, 3×3×3 k-mesh, bands at 5 k-points, spin-polarised): 26 s on 16 vCPUs (Intel Xeon).", "r²SCAN+U+rVV10 single point with independent-particle optics (14 atoms, 120 k-points, 60-point k-mesh for the optics, 138 bands, k·p interpolation between the k-points, spin-polarised): 42 s on 16 vCPUs (AMD EPYC).", "r²SCAN+U+rVV10 single point with independent-particle optics (14 atoms, 120 k-points, 1 k-point for the optics, 39 empty bands, spin-polarised): 29 s on 16 vCPUs (Intel Xeon).", "Together these used 26 vCPU-minutes."]}}